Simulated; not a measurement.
{"formula": "RhIr2Ga6", "space_group": "P-3m1", "property": "relaxed structure and formation energy", "method": {"name": "r²SCAN", "program": "dft", "known_error": "On alloys and other crystals with few anions or none in our tests, it missed measured formation enthalpies by 0.05 eV per atom and volumes by 1.5% on average. Its competing phases and elements may have used any of our builds. Put on one zero, their energies agreed within 0.13 meV per atom in nine of ten, but about one magnetic run in fifty ended in another state."}, "notes": ["A learned potential took the relaxation's first steps, and DFT finished it. No distortion of lower symmetry was looked for, except any that an order of spins or orbitals brings, so the crystal may be unstable against one.", "The values with spin–orbit coupling rest on a further run, with no atom moved. All the others leave it out.", "The hull is built from a list of measured and predicted phases of these elements, in the same method. Most of those were relaxed by a learned potential and then loosely by DFT, which in a few left the potential's cell as it was.", "In our tests the cohesive energies of 22 transition metals missed by 0.4 eV per atom on average, and a compound carries its elements' errors in proportion.", "The states at the Fermi level are averaged over about 0.1 eV.", "A label such as Ga1 counts that element's sites, in the structure's order.", "The formation energy is relative to fcc Rh, fcc Ir and α-Ga.", "Our list of phases has no other structure of this formula, so none was compared."], "structure": {"cell": {"a": 4.145, "c": 10.175}, "sites": [["Rh", "1a", 0, 0, 0], ["Ir", "2d", "1/3", "2/3", 0.3317], ["Ga", "2c", 0, 0, 0.2489], ["Ga", "2d", "1/3", "2/3", 0.0819], ["Ga", "2d", "1/3", "2/3", 0.582]], "relaxed_in": "r²SCAN", "before_relaxation": {"source": "a calculated one from the Alexandria database", "space_group": "P-3m1", "cell": {"a": 4.191, "c": 10.298}, "sites": [["Rh", "1a", 0, 0, 0], ["Ir", "2d", "1/3", "2/3", 0.3321], ["Ga", "2c", 0, 0, 0.2493], ["Ga", "2d", "1/3", "2/3", 0.0832], ["Ga", "2d", "1/3", "2/3", 0.5825]]}}, "values": {"formation_energy_eV_per_atom": -0.446, "energy_above_hull_meV_per_atom": 87, "cohesive_energy_eV_per_atom": 4.53, "band_gap_eV": 0.0, "states_at_fermi_level_per_eV_per_atom": 0.44, "unenhanced_sommerfeld_coefficient_mJ_per_K2_per_mol_of_atoms": 1.03, "density_g_per_cm3": 9.93, "volume_Å3_per_atom": 16.82, "magnetic_order": "none", "formation_energy_with_spin_orbit_eV_per_atom": -0.436, "band_gap_with_spin_orbit_eV": 0.0, "states_at_fermi_level_with_spin_orbit_per_eV_per_atom": 0.44, "dimensions_of_bonding": 3, "is_polar": false, "nearest_neighbours_Å": {"Rh–Ga": 2.53, "Ir–Ga": 2.54}, "neighbours": {"Rh": "8 Ga at 2.53 Å [cube]", "Ir": "8 Ga (4 at 2.54 and 4 at 2.55 Å) [cube]", "Ga1": "1 Rh at 2.53 Å, 3 Ir at 2.54 Å and 6 Ga (3 at 2.94 and 3 at 2.95 Å)", "Ga2": "3 Rh at 2.53 Å, 1 Ir at 2.54 Å and 6 Ga (3 at 2.92 and 3 at 2.94 Å)", "Ga3": "4 Ir at 2.55 Å and 6 Ga (3 at 2.92 and 3 at 2.95 Å)"}, "lowest_mixture_of_other_formulas": [{"formula": "Ir4Ga9", "space_group": "I4_1/acd", "share_of_atoms": 0.481, "formation_energy_eV_per_atom": -0.486, "structure_is_by_analogy": true}, {"formula": "Rh3Ga5", "space_group": "P-1", "share_of_atoms": 0.296, "formation_energy_eV_per_atom": -0.633, "structure_is_from": "the Materials Project"}, {"formula": "IrGa2", "space_group": "Cmcm", "share_of_atoms": 0.222, "formation_energy_eV_per_atom": -0.499, "structure_is_from": "the Materials Project"}], "energy_above_that_mixture_meV_per_atom": 87}, "notes_on_the_results": {"notes": ["No lower state came from starting with parallel or opposed spins."]}, "run_times": {"relaxation_and_ground_state": ["The learned potential PET-MAD, first guess at the structure, which DFT may not use (9 atoms): 16 s on 4 vCPUs (Intel Xeon).", "r²SCAN single point, 7 runs (9 atoms): from 10 s (243 k-points, light settings) to 19 s (243 k-points, spin-polarised, light settings) on 4 vCPUs (Intel Xeon), summing to 1.8 min.", "r²SCAN single point, 3 runs (18 atoms, 144 k-points, spin-polarised, light settings): 7 to 13 s each on 16 vCPUs (AMD EPYC), summing to 33 s.", "r²SCAN relaxation (9 atoms, 243 k-points, 5 steps): 9 s on 16 vCPUs (Intel Xeon).", "r²SCAN single point with band energies (9 atoms, 400 k-points, bands at 192 k-points): 10 s on 16 vCPUs (Intel Xeon).", "r²SCAN single point with density of states (9 atoms, 144 k-points, 1,152-point k-mesh for the density of states): 19 s on 4 vCPUs (Intel Xeon).", "r²SCAN+SOC single point with density of states (9 atoms, 144 k-points, 1,152-point k-mesh for the density of states): 10 s on 16 vCPUs (AMD EPYC).", "Together these used 26 vCPU-minutes."]}}